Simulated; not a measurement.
{"formula": "Sr3Ga11", "space_group": "Immm", "property": "optical response and colour of a metal", "method": {"name": "r²SCAN", "program": "dft", "known_error": "In our tests on 21 metals, its reflectance near 633 nm missed the measured one by 4 percentage points in the median, but by 19 to 28 in copper, TiN and AuAl₂, and in an earlier test by 38 in VN."}, "notes": ["The spectrum is that of independent particles, without local fields or spin–orbit coupling. The free electrons' damping isn't calculated, but taken as 0.1 eV. The transitions between bands are smeared by 0.1 eV, and their lifetimes, which would smooth peaks and dips, are left out.", "A reflectance is a flat surface's at normal incidence, and the colour is that of its mirror reflection in daylight. They and ε are means over polarisations. The film is free-standing and has that mean ε, and the sunlight is AM1.5G. The sphere is far smaller than the wavelength, and a value for a range is a mean over photon energy. The dip is the lowest clear local minimum from 390 to 750 nm, and its place is only rough.", "The lowest plasmon is taken as the first energy at which ε₁ rises through zero with an ε₂ under 2, or under 5 if that zero is sharp. The strongest peak of energy loss can lie far higher. Over 8 eV ε₁ often grazes zero, so the plasmon can be many eV wide, and another zero could have counted. Its energy hasn't been tested against measurement."], "structure": {"cell": {"a": 4.434, "b": 10.109, "c": 13.26}, "sites": [["Sr", "2a", 0, 0, 0], ["Sr", "4i", 0, 0, 0.3177], ["Ga", "2d", 0.5, 0, 0.5], ["Ga", "4h", 0, 0.2147, 0.5], ["Ga", "8l", 0, 0.2701, 0.1509], ["Ga", "8l", 0, 0.3704, 0.3385]], "relaxed_in": "r²SCAN", "starting_structure": "a calculated one from the Alexandria database"}, "values": {"unscreened_plasma_energy_of_free_electrons_eV": 4.83, "least_unscreened_plasma_energy_over_polarisations_eV": 4.11, "polarisation_of_plasmon_and_onset": "along c", "lowest_plasmon_eV": 12.86, "interband_onset_eV": null, "reflectance_percent": {"450 nm": 63, "550 nm": 63, "633 nm": 62, "650 nm": 61}, "permittivity_at_633_nm": {"ε1": -5.1, "ε2": 26}, "dip_in_reflectance": {"wavelength_nm": 660, "reflectance_percent": 61}, "interband_ε2": {"0.5 eV": 103, "0.75 eV": 56, "1 eV": 40, "1.25 eV": 29, "1.5 eV": 26, "2 eV": 25, "3 eV": 17, "5 eV": 4.8}, "plasmonic_quality_−ε1/ε2_at_633_nm": 0.2, "colour_CIELAB": {"L*": 83, "a*": 0, "b*": 0, "C*": 0}, "sunlight_absorbed_by_an_opaque_piece_percent": 32, "daylight_through_a_10_nm_film_percent": 17, "width_of_hyperbolic_range_eV": 0.0, "absorption_of_a_small_sphere_in_water_um2_per_um3": {"400 to 700 nm": 12, "700 to 1350 nm": 4.5}, "mean_interband_ε2_from_800_to_2500_nm": 45}, "ground_state": {"method": "r²SCAN", "program": "dft", "energy_above_hull_meV_per_atom": 94, "magnetic_order": "none"}, "notes_on_the_results": {"notes": ["The free electrons' plasma energy is 4.83 eV (5.0 along a, 4.1 along b and 5.3 along c). The plasmon is given for light polarised along c, where the crystal conducts best. With the transitions between bands, the lowest plasmon lies at 12.86 eV, where that polarisation's ε₁ rises through zero and ε₂, with the free electrons' part, is 0.21.", "For light polarised along c, the ε₂ of the transitions between bands is already over 1 at 0.3 eV, the lowest energy that is looked at, so no onset is given. A clear window, in which it stays under 1 just above the plasmon, is looked for only where the plasmon lies under 5 eV.", "At 633 nm, by axis, ε is −7.0 + 24i along a, 0.94 + 26i along b and −9.3 + 27i along c. Depending on the polarisation, it reflects 63% along a, 57% along b and 65% along c, a contrast of 8 points.", "The absorption of a small sphere of it in water has no strong, clear peak between 0.5 and 5 eV, but rises to 87 μm² per μm³ by 5 eV. The sphere's plasmon needs ε₁ near −3.5 and a small ε₂.", "From 1.85 eV to 2.00 eV, ε₁ is negative for one polarisation and positive for another. But to count as hyperbolic it has to be larger in size than ε₂ in both, and no such range is 0.05 eV wide. Within that stretch it comes nearest at 1.92 eV, where ε is −7.3 + 25i along a, 1.2 + 24i along b and −8.9 + 27i along c."]}, "run_times": {"this_property": ["r²SCAN single point with independent-particle optics (14 atoms, 288 k-points, 144-point k-mesh for the optics, 188 bands, k·p interpolation between the k-points): 69 s on 16 vCPUs (AMD EPYC)."]}}